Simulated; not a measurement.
{"material": "ScGa₂ on SiGe(001)", "family": "metallic compounds on silicon and germanium", "design": {"semiconductor": "SiGe", "face": "(001)", "contact": "ScGa2"}, "name": "ScGa₂ on SiGe(001)", "semiconductor": "SiGe", "semiconductor_face": "(001)", "contact": "ScGa2", "contact_structure": "relaxed from COD 1523235", "contact_space_group": "Imma", "spin": "none, so any magnetic order is left out", "terminating_element": null, "segregated_element": null, "method": "Periodic cells of alternating semiconductor and contact, each with two interfaces and its own orientation of the contact, which takes the strain. The learned potential PET-MAD chose each cell's endings and arrangement. Our DFT code then relaxed all but the semiconductor's middle in r²SCAN (PAW, 480 eV). A barrier joins r²SCAN's Fermi level to the bulk's HSE06 band edges through the electrostatic potential in that middle, with spin–orbit coupling in the valence edge. It and the interface energy are means of the cell's two interfaces. The interface energy is against the bulk semiconductor and the strained contact, whose strain energy is the learned potential's, at the chemical potentials given, and against the pure element for any added atoms. A relaxation has settled once its forces are under 0.12 eV/Å and the next step promises under 0.03 eV, or once they are under 0.35 eV/Å and two steps have gained under 0.03 eV.", "check_against_measurements": {"summary": "This method failed its comparison with measurements on such contacts. Against published barriers of 12 compound contacts on Si and Ge, half of them sputtered nitrides and most with one reading, it was 0.30 eV off (root mean square). The difference between two contacts was 0.36 eV off, which is worse than the 0.26 eV of predicting none, and had the right sign in only 7 of 18 pairs that differ by 0.2 eV or more. Three of the nitrides, including the worst miss, had an amorphous layer at the interface, which the calculation lacks, but it fails without them too. SiGe and interface energies are unchecked. So these values are this method's, and aren't known to be a real contact's.", "properties": {}}, "notes": ["every interface is clean and at 0 K; the search lets the outer 3 to 4 Å of each crystal mix, which for a reactive metal can take up most or all of the contact, as that may be only 11 Å thick", "the search is short and can miss the lowest arrangement, and the barriers have no image lowering or band bending", "the k-mesh is shifted to leave out the zone's centre, so states at a band's very edge aren't sampled; a negative barrier means that the Fermi level lies in the band, and its size is rough", "VASP supplied the band edges' small steps from the k-mesh to the true extrema, and the spin–orbit shift", "SiGe is an ordered crystal, which stands for the alloy with equal parts"], "caution": "Some of these results are doubtful; see the notes after them.", "electron_barrier_eV": 0.38, "hole_barrier_eV": 0.65, "hse06_band_gap_eV": 1.03, "interface_energy_J_per_m2": 0.57, "values_are": "means over the cells", "cells_without_a_result": 0, "barrier_standard_error_eV": 0.1, "barrier_standard_error_is": "from the difference between a cell's two interfaces", "chemical_potentials_against_the_elements_eV": {"Si": 0.01, "Ge": 0.01, "Sc": -0.96, "Ga": -0.48}, "cells": [{"contact_face": "(010)", "contact_strains_percent": [-0.3, -4.1], "area_angstrom2": 61.5, "formula": "Ga32Ge35Sc22Si31", "electron_barrier_eV": 0.37, "hole_barrier_eV": 0.66, "interface_energy_J_per_m2": 0.46, "rough_electron_barriers_at_the_semiconductors_upper_and_lower_faces_from_the_field_in_its_middle_eV": [0.62, 0.12], "k_mesh": [4, 4, 1], "largest_force_eV_per_angstrom": 0.051, "relaxation_settled": true, "thickest_mixed_layer_angstrom": 1.5, "contact_atoms": 54, "contact_atoms_over_3.6_angstrom_from_the_semiconductors": 36, "structure_from_the_learned_potential": {"lattice_angstrom": [[7.841, 0.0, 0.0], [0.0, 7.841, 0.0], [-3.821, -1.97, 38.314]], "species": ["Ga", "Ga", "Ga", "Ga", "Ga", "Ga", "Ga", "Ga", "Sc", "Sc", "Sc", "Sc", "Ge", "Ge", "Ge", "Ge", "Sc", "Sc", "Si", "Si", "Si", "Si", "Ge", "Ge", "Ge", "Ge", "Si", "Si", "Si", "Si", "Ge", "Ge", "Ge", "Ge", "Si", "Si", "Si", "Si", "Ge", "Ge", "Ge", "Ge", "Si", "Si", "Si", "Si", "Ge", "Ge", "Ge", "Ge", "Si", "Si", "Si", "Si", "Ge", "Ge", "Ge", "Ge", "Si", "Si", "Si", "Si", "Ge", "Ge", "Ge", "Ge", "Si", "Si", "Si", "Si", "Ge", "Ge", "Ge", "Ge", "Si", "Si", "Si", "Ge", "Ge", "Ge", "Sc", "Sc", "Sc", "Sc", "Ga", "Ga", "Ga", "Ga", "Ga", "Ga", "Ga", "Ga", "Sc", "Sc", "Sc", "Sc", "Ga", "Ga", "Ga", "Ga", "Ga", "Ga", "Ga", "Ga", "Sc", "Sc", "Sc", "Sc", "Ga", "Ga", "Ga", "Ga", "Ga", "Ga", "Ga", "Ga", "Sc", "Sc", "Sc", "Sc"], "cartesian_positions_angstrom": [[3.904, 1.966, -14.378], [3.904, 5.887, -14.378], [2.429, 3.927, -14.124], [2.429, 7.847, -14.124], [6.402, 1.969, -13.98], [6.402, 5.889, -13.98], [0.024, 3.929, -13.209], [0.023, 7.85, -13.205], [4.83, 3.928, -12.305], [4.832, 7.848, -12.306], [1.859, 5.887, -12.053], [1.859, 1.965, -12.053], [6.702, 1.965, -11.426], [6.701, 5.885, -11.426], [3.917, 5.894, -10.387], [3.917, 1.973, -10.387], [7.803, 7.845, -9.982], [7.803, 3.925, -9.982], [1.872, 5.882, -9.144], [1.872, 1.961, -9.144], [5.836, 1.963, -9.019], [5.836, 5.884, -9.018], [1.959, 3.923, -7.678], [1.959, 7.844, -7.678], [5.905, 3.924, -7.578], [5.905, 7.844, -7.578], [3.906, 3.922, -6.263], [3.906, 0.002, -6.263], [0.034, 3.921, -6.227], [0.034, 0.0, -6.227], [3.921, 5.881, -4.852], [3.921, 1.96, -4.852], [0.0, 5.881, -4.852], [0.0, 1.96, -4.852], [5.881, 1.96, -3.465], [5.881, 5.881, -3.465], [1.96, 1.96, -3.465], [1.96, 5.881, -3.465], [5.881, 3.921, -2.079], [5.881, 0.0, -2.079], [1.96, 3.921, -2.079], [1.96, 0.0, -2.079], [0.0, 0.0, -0.693], [0.0, 3.921, -0.693], [3.921, 0.0, -0.693], [3.921, 3.921, -0.693], [0.0, 1.96, 0.693], [0.0, 5.881, 0.693], [3.921, 1.96, 0.693], [3.921, 5.881, 0.693], [1.96, 5.881, 2.079], [1.96, 1.96, 2.079], [5.881, 5.881, 2.079], [5.881, 1.96, 2.079], [1.96, 0.0, 3.465], [1.96, 3.921, 3.465], [5.881, 0.0, 3.465], [5.881, 3.921, 3.465], [3.921, 3.921, 4.852], [3.921, 0.0, 4.852], [7.841, 3.921, 4.852], [7.841, 0.0, 4.852], [3.93, 5.876, 6.265], [3.93, 1.962, 6.264], [7.832, 5.879, 6.227], [7.832, 1.96, 6.227], [1.932, 5.872, 7.617], [1.932, 1.964, 7.618], [5.91, 5.872, 7.662], [5.909, 1.963, 7.661], [1.883, 7.837, 8.99], [1.866, 3.917, 9.022], [5.974, 7.836, 9.047], [6.002, 3.915, 9.076], [3.913, 7.83, 10.254], [3.919, 3.91, 10.261], [0.044, 3.914, 10.63], [0.038, -0.001, 10.635], [3.487, 1.948, 11.604], [3.486, 5.871, 11.605], [5.732, 3.918, 12.421], [5.711, -0.002, 12.432], [0.832, 5.86, 12.515], [0.834, 1.978, 12.518], [2.561, 3.917, 13.969], [2.566, -0.005, 13.975], [4.058, 5.876, 14.05], [4.057, 1.958, 14.05], [6.518, 1.959, 14.475], [6.518, 5.883, 14.475], [0.156, 0.0, 14.646], [0.149, 3.921, 14.663], [1.868, 1.956, 16.005], [1.868, 5.877, 16.006], [4.784, 3.918, 15.959], [4.785, -0.003, 15.959], [6.53, 1.955, 17.249], [6.529, 5.875, 17.249], [0.153, 3.915, 17.323], [0.152, 7.836, 17.315], [4.097, 5.879, 18.005], [4.097, 1.957, 18.006], [2.617, 3.918, 17.967], [2.616, -0.002, 17.966], [5.826, 3.917, 19.32], [5.826, -0.003, 19.32], [0.874, 5.879, 19.305], [0.874, 1.957, 19.305], [2.645, 3.915, 20.588], [2.645, 7.836, 20.588], [4.123, 5.875, 20.7], [4.123, 1.955, 20.7], [0.172, -0.002, 21.28], [0.172, 3.919, 21.28], [6.555, 5.88, 21.406], [6.555, 1.959, 21.406], [1.883, 5.878, 22.582], [1.883, 1.958, 22.582], [4.844, -0.002, 22.719], [4.844, 3.919, 22.719]]}, "structure_relaxed_in_r2scan": {"lattice_angstrom": [[7.841, 0.0, 0.0], [0.0, 7.841, 0.0], [-3.799, -1.974, 38.352]], "species": ["Ga", "Ga", "Ga", "Ga", "Ga", "Ga", "Ga", "Ga", "Sc", "Sc", "Sc", "Sc", "Ge", "Ge", "Ge", "Ge", "Sc", "Sc", "Si", "Si", "Si", "Si", "Ge", "Ge", "Ge", "Ge", "Si", "Si", "Si", "Si", "Ge", "Ge", "Ge", "Ge", "Si", "Si", "Si", "Si", "Ge", "Ge", "Ge", "Ge", "Si", "Si", "Si", "Si", "Ge", "Ge", "Ge", "Ge", "Si", "Si", "Si", "Si", "Ge", "Ge", "Ge", "Ge", "Si", "Si", "Si", "Si", "Ge", "Ge", "Ge", "Ge", "Si", "Si", "Si", "Si", "Ge", "Ge", "Ge", "Ge", "Si", "Si", "Si", "Ge", "Ge", "Ge", "Sc", "Sc", "Sc", "Sc", "Ga", "Ga", "Ga", "Ga", "Ga", "Ga", "Ga", "Ga", "Sc", "Sc", "Sc", "Sc", "Ga", "Ga", "Ga", "Ga", "Ga", "Ga", "Ga", "Ga", "Sc", "Sc", "Sc", "Sc", "Ga", "Ga", "Ga", "Ga", "Ga", "Ga", "Ga", "Ga", "Sc", "Sc", "Sc", "Sc"], "cartesian_positions_angstrom": [[3.916, 1.967, -14.375], [3.916, 5.888, -14.375], [2.458, 3.927, -14.139], [2.458, 7.848, -14.139], [6.418, 1.968, -13.958], [6.418, 5.89, -13.957], [0.068, 3.928, -13.272], [0.069, 7.849, -13.272], [4.786, 3.927, -12.277], [4.785, 7.848, -12.277], [1.846, 5.888, -12.086], [1.846, 1.968, -12.086], [6.717, 1.965, -11.412], [6.718, 5.886, -11.412], [3.904, 5.89, -10.437], [3.904, 1.97, -10.437], [7.808, 7.846, -9.907], [7.808, 3.925, -9.908], [1.892, 5.885, -9.128], [1.892, 1.964, -9.128], [5.798, 1.962, -9.04], [5.798, 5.883, -9.04], [1.967, 3.924, -7.667], [1.967, 7.844, -7.667], [5.894, 3.923, -7.592], [5.894, 7.843, -7.592], [3.909, 3.921, -6.247], [3.909, 0.0, -6.247], [0.027, 3.921, -6.232], [0.027, 0.0, -6.232], [3.921, 5.881, -4.852], [3.921, 1.96, -4.852], [0.0, 5.881, -4.852], [0.0, 1.96, -4.852], [5.881, 1.96, -3.465], [5.881, 5.881, -3.465], [1.96, 1.96, -3.465], [1.96, 5.881, -3.465], [5.881, 3.921, -2.079], [5.881, 0.0, -2.079], [1.96, 3.921, -2.079], [1.96, 0.0, -2.079], [0.0, 0.0, -0.693], [0.0, 3.921, -0.693], [3.921, 0.0, -0.693], [3.921, 3.921, -0.693], [0.0, 1.96, 0.693], [0.0, 5.881, 0.693], [3.921, 1.96, 0.693], [3.921, 5.881, 0.693], [1.96, 5.881, 2.079], [1.96, 1.96, 2.079], [5.881, 5.881, 2.079], [5.881, 1.96, 2.079], [1.96, 0.0, 3.465], [1.96, 3.921, 3.465], [5.881, 0.0, 3.465], [5.881, 3.921, 3.465], [3.921, 3.921, 4.852], [3.921, 0.0, 4.852], [7.841, 3.921, 4.852], [7.841, 0.0, 4.852], [3.932, 5.878, 6.266], [3.932, 1.963, 6.266], [7.831, 5.88, 6.223], [7.831, 1.961, 6.223], [1.929, 5.874, 7.616], [1.929, 1.962, 7.616], [5.917, 5.872, 7.656], [5.917, 1.963, 7.656], [1.878, 7.838, 8.999], [1.864, 3.918, 9.018], [5.971, 7.838, 9.037], [6.001, 3.917, 9.065], [3.92, 7.837, 10.246], [3.924, 3.917, 10.248], [0.033, 3.914, 10.63], [0.021, -0.005, 10.645], [3.51, 1.957, 11.611], [3.51, 5.877, 11.611], [5.785, 3.916, 12.422], [5.762, -0.005, 12.434], [0.852, 5.86, 12.527], [0.852, 1.97, 12.527], [2.545, 3.914, 13.961], [2.553, -0.007, 13.977], [4.05, 5.871, 14.039], [4.05, 1.956, 14.038], [6.522, 1.955, 14.497], [6.523, 5.877, 14.498], [0.14, -0.005, 14.63], [0.136, 3.916, 14.641], [1.858, 1.955, 15.996], [1.858, 5.875, 15.996], [4.794, 3.915, 15.97], [4.792, -0.006, 15.97], [6.525, 1.954, 17.262], [6.525, 5.875, 17.262], [0.15, 3.914, 17.323], [0.151, 7.835, 17.316], [4.078, 5.875, 17.992], [4.078, 1.955, 17.992], [2.607, 3.915, 17.982], [2.606, -0.006, 17.983], [5.807, 3.915, 19.336], [5.806, -0.006, 19.337], [0.862, 5.875, 19.307], [0.861, 1.954, 19.306], [2.618, 3.915, 20.598], [2.619, 7.835, 20.598], [4.091, 5.875, 20.696], [4.091, 1.955, 20.695], [0.156, -0.006, 21.31], [0.156, 3.915, 21.311], [6.533, 5.875, 21.415], [6.533, 1.955, 21.414], [1.879, 5.876, 22.625], [1.88, 1.954, 22.626], [4.844, -0.006, 22.722], [4.844, 3.914, 22.723]]}}, {"contact_face": "(110)", "contact_strains_percent": [1.0, -0.3], "area_angstrom2": 61.5, "formula": "Ga28Ge32Sc20Si32", "electron_barrier_eV": 0.35, "hole_barrier_eV": 0.68, "interface_energy_J_per_m2": 0.7, "rough_electron_barriers_at_the_semiconductors_upper_and_lower_faces_from_the_field_in_its_middle_eV": [0.5, 0.2], "k_mesh": [4, 4, 1], "largest_force_eV_per_angstrom": 0.095, "relaxation_settled": true, "thickest_mixed_layer_angstrom": 1.1, "contact_atoms": 48, "contact_atoms_over_3.6_angstrom_from_the_semiconductors": 28, "structure_from_the_learned_potential": {"lattice_angstrom": [[7.841, 0.0, 0.0], [0.0, 7.841, 0.0], [-1.804, -0.605, 35.724]], "species": ["Ga", "Ga", "Ga", "Ga", "Sc", "Sc", "Ga", "Ga", "Ga", "Ga", "Sc", "Sc", "Ge", "Ge", "Ge", "Ge", "Sc", "Sc", "Si", "Si", "Si", "Si", "Ge", "Ge", "Ge", "Ge", "Si", "Si", "Si", "Si", "Ge", "Ge", "Ge", "Ge", "Si", "Si", "Si", "Si", "Ge", "Ge", "Ge", "Ge", "Si", "Si", "Si", "Si", "Ge", "Ge", "Ge", "Ge", "Si", "Si", "Si", "Si", "Ge", "Ge", "Ge", "Ge", "Si", "Si", "Si", "Si", "Ge", "Ge", "Ge", "Ge", "Si", "Si", "Si", "Si", "Ge", "Ge", "Ge", "Ge", "Sc", "Sc", "Si", "Si", "Si", "Si", "Sc", "Sc", "Ga", "Ga", "Ga", "Ga", "Sc", "Sc", "Ga", "Ga", "Ga", "Ga", "Sc", "Sc", "Ga", "Ga", "Ga", "Ga", "Sc", "Sc", "Ga", "Ga", "Ga", "Ga", "Sc", "Sc", "Ga", "Ga", "Ga", "Ga", "Sc", "Sc"], "cartesian_positions_angstrom": [[3.276, 2.015, -14.545], [7.196, 5.936, -14.545], [6.584, 0.574, -14.235], [2.664, 4.494, -14.235], [1.545, 7.711, -13.571], [5.466, 3.791, -13.571], [0.408, 4.501, -12.754], [4.329, 0.581, -12.754], [7.683, 2.047, -12.549], [3.763, 5.968, -12.549], [2.577, 2.815, -11.818], [6.497, 6.736, -11.818], [5.301, 2.441, -11.162], [1.38, 6.361, -11.162], [4.157, 4.843, -10.357], [0.236, 0.922, -10.357], [3.961, 0.013, -10.0], [0.04, 3.934, -10.0], [6.091, 5.859, -9.197], [2.17, 1.938, -9.197], [2.207, 5.838, -8.999], [6.128, 1.918, -8.999], [5.886, 3.94, -7.644], [1.966, 0.019, -7.644], [1.925, 3.844, -7.635], [5.845, 7.765, -7.635], [3.912, 3.92, -6.27], [3.897, 0.002, -6.225], [-0.024, 3.922, -6.225], [-0.009, 0.0, -6.27], [3.921, 5.881, -4.852], [3.921, 1.96, -4.852], [0.0, 5.881, -4.852], [0.0, 1.96, -4.852], [5.881, 1.96, -3.465], [5.881, 5.881, -3.465], [1.96, 1.96, -3.465], [1.96, 5.881, -3.465], [5.881, 3.921, -2.079], [5.881, 0.0, -2.079], [1.96, 3.921, -2.079], [1.96, 0.0, -2.079], [0.0, 0.0, -0.693], [0.0, 3.921, -0.693], [3.921, 0.0, -0.693], [3.921, 3.921, -0.693], [0.0, 1.96, 0.693], [0.0, 5.881, 0.693], [3.921, 1.96, 0.693], [3.921, 5.881, 0.693], [1.96, 5.881, 2.079], [1.96, 1.96, 2.079], [5.881, 5.881, 2.079], [5.881, 1.96, 2.079], [1.96, 0.0, 3.465], [1.96, 3.921, 3.465], [5.881, 0.0, 3.465], [5.881, 3.921, 3.465], [3.921, 3.921, 4.852], [3.921, 0.0, 4.852], [7.841, 3.921, 4.852], [7.841, 0.0, 4.852], [3.963, 5.873, 6.235], [3.954, 1.967, 6.253], [7.873, 5.888, 6.253], [7.882, 1.952, 6.234], [5.92, 2.024, 7.668], [1.999, 5.945, 7.668], [5.912, 5.868, 7.66], [1.991, 1.948, 7.66], [5.401, 0.047, 8.897], [1.479, 3.968, 8.899], [5.6, 3.958, 9.144], [1.68, 7.88, 9.144], [7.776, 2.025, 10.096], [3.855, 5.946, 10.096], [2.958, 1.359, 10.836], [6.879, 5.279, 10.836], [2.302, 3.704, 11.149], [6.223, 7.625, 11.149], [5.032, 3.181, 11.802], [1.111, 7.102, 11.802], [0.042, 3.894, 12.528], [3.963, 7.815, 12.528], [3.222, 5.364, 12.817], [7.143, 1.443, 12.817], [6.07, 6.049, 13.499], [2.149, 2.129, 13.5], [0.999, 5.383, 14.283], [4.92, 1.462, 14.283], [4.371, 3.929, 14.549], [0.451, 7.849, 14.549], [7.172, 3.152, 15.267], [3.252, 7.073, 15.267], [6.022, 7.829, 15.969], [2.102, 3.908, 15.969], [1.546, 1.433, 16.297], [5.467, 5.353, 16.297], [0.411, 6.126, 16.998], [4.332, 2.206, 16.998], [3.178, 5.353, 17.706], [7.099, 1.432, 17.706], [6.57, 3.918, 18.023], [2.649, 7.838, 18.023], [1.496, 3.14, 18.739], [5.417, 7.06, 18.739], [0.365, 7.843, 19.425], [4.285, 3.922, 19.425], [3.743, 1.437, 19.754], [-0.178, 5.358, 19.754], [2.578, 6.105, 20.47], [6.499, 2.184, 20.47]]}, "structure_relaxed_in_r2scan": {"lattice_angstrom": [[7.841, 0.0, 0.0], [0.0, 7.841, 0.0], [-1.853, -0.681, 35.765]], "species": ["Ga", "Ga", "Ga", "Ga", "Sc", "Sc", "Ga", "Ga", "Ga", "Ga", "Sc", "Sc", "Ge", "Ge", "Ge", "Ge", "Sc", "Sc", "Si", "Si", "Si", "Si", "Ge", "Ge", "Ge", "Ge", "Si", "Si", "Si", "Si", "Ge", "Ge", "Ge", "Ge", "Si", "Si", "Si", "Si", "Ge", "Ge", "Ge", "Ge", "Si", "Si", "Si", "Si", "Ge", "Ge", "Ge", "Ge", "Si", "Si", "Si", "Si", "Ge", "Ge", "Ge", "Ge", "Si", "Si", "Si", "Si", "Ge", "Ge", "Ge", "Ge", "Si", "Si", "Si", "Si", "Ge", "Ge", "Ge", "Ge", "Sc", "Sc", "Si", "Si", "Si", "Si", "Sc", "Sc", "Ga", "Ga", "Ga", "Ga", "Sc", "Sc", "Ga", "Ga", "Ga", "Ga", "Sc", "Sc", "Ga", "Ga", "Ga", "Ga", "Sc", "Sc", "Ga", "Ga", "Ga", "Ga", "Sc", "Sc", "Ga", "Ga", "Ga", "Ga", "Sc", "Sc"], "cartesian_positions_angstrom": [[3.287, 2.07, -14.546], [7.208, 5.991, -14.546], [6.618, 0.634, -14.245], [2.697, 4.555, -14.245], [1.572, 7.729, -13.576], [5.492, 3.808, -13.576], [0.415, 4.526, -12.794], [4.335, 0.606, -12.794], [7.737, 2.065, -12.538], [3.816, 5.986, -12.539], [2.592, 2.84, -11.828], [6.513, 6.761, -11.827], [5.295, 2.398, -11.199], [1.375, 6.318, -11.199], [4.141, 4.891, -10.312], [0.22, 0.971, -10.312], [3.897, 0.003, -10.058], [-0.024, 3.924, -10.059], [6.097, 5.871, -9.208], [2.176, 1.95, -9.209], [2.182, 5.804, -9.017], [6.103, 1.883, -9.017], [5.883, 3.922, -7.66], [1.962, 0.002, -7.66], [1.914, 3.822, -7.629], [5.834, 7.743, -7.629], [3.909, 3.921, -6.265], [3.888, -0.006, -6.218], [-0.033, 3.914, -6.218], [-0.012, 0.0, -6.265], [3.921, 5.881, -4.852], [3.921, 1.96, -4.852], [0.0, 5.881, -4.852], [0.0, 1.96, -4.852], [5.881, 1.96, -3.465], [5.881, 5.881, -3.465], [1.96, 1.96, -3.465], [1.96, 5.881, -3.465], [5.881, 3.921, -2.079], [5.881, 0.0, -2.079], [1.96, 3.921, -2.079], [1.96, 0.0, -2.079], [0.0, 0.0, -0.693], [0.0, 3.921, -0.693], [3.921, 0.0, -0.693], [3.921, 3.921, -0.693], [0.0, 1.96, 0.693], [0.0, 5.881, 0.693], [3.921, 1.96, 0.693], [3.921, 5.881, 0.693], [1.96, 5.881, 2.079], [1.96, 1.96, 2.079], [5.881, 5.881, 2.079], [5.881, 1.96, 2.079], [1.96, 0.0, 3.465], [1.96, 3.921, 3.465], [5.881, 0.0, 3.465], [5.881, 3.921, 3.465], [3.921, 3.921, 4.852], [3.921, 0.0, 4.852], [7.841, 3.921, 4.852], [7.841, 0.0, 4.852], [3.973, 5.879, 6.237], [3.943, 1.965, 6.249], [7.864, 5.885, 6.249], [7.894, 1.958, 6.237], [5.916, 2.026, 7.632], [1.995, 5.946, 7.632], [5.916, 5.874, 7.669], [1.995, 1.953, 7.669], [5.431, 0.078, 8.91], [1.511, 3.998, 8.91], [5.608, 3.931, 9.154], [1.688, 7.852, 9.154], [7.91, 2.052, 10.167], [3.99, 5.972, 10.167], [2.972, 1.373, 10.825], [6.892, 5.294, 10.825], [2.323, 3.758, 11.15], [6.243, 7.679, 11.15], [5.04, 3.202, 11.811], [1.119, 7.123, 11.811], [0.008, 3.889, 12.524], [3.929, 7.809, 12.524], [3.227, 5.358, 12.826], [7.148, 1.437, 12.826], [6.038, 6.04, 13.461], [2.118, 2.119, 13.461], [0.981, 5.361, 14.279], [4.902, 1.44, 14.279], [4.366, 3.903, 14.549], [0.446, 7.823, 14.549], [7.17, 3.116, 15.296], [3.249, 7.036, 15.296], [5.998, 7.804, 15.976], [2.078, 3.883, 15.976], [1.537, 1.403, 16.286], [5.458, 5.323, 16.286], [0.406, 6.13, 17.012], [4.327, 2.21, 17.012], [3.14, 5.339, 17.727], [7.06, 1.418, 17.727], [6.584, 3.928, 18.034], [2.663, 7.849, 18.034], [1.481, 3.104, 18.746], [5.402, 7.025, 18.746], [0.349, 7.853, 19.446], [4.269, 3.932, 19.446], [3.736, 1.439, 19.775], [-0.185, 5.36, 19.775], [2.55, 6.104, 20.491], [6.471, 2.184, 20.491]]}}, {"contact_face": "(011)", "contact_strains_percent": [3.5, -5.7], "area_angstrom2": 61.5, "formula": "Ga26Ge35Sc20Si32", "electron_barrier_eV": 0.42, "hole_barrier_eV": 0.62, "interface_energy_J_per_m2": 0.55, "rough_electron_barriers_at_the_semiconductors_upper_and_lower_faces_from_the_field_in_its_middle_eV": [0.53, 0.31], "k_mesh": [6, 2, 1], "largest_force_eV_per_angstrom": 0.049, "relaxation_settled": true, "thickest_mixed_layer_angstrom": 2.7, "contact_atoms": 46, "contact_atoms_over_3.6_angstrom_from_the_semiconductors": 27, "structure_from_the_learned_potential": {"lattice_angstrom": [[3.921, 3.921, 0.0], [-7.841, 7.841, 0.0], [1.613, -2.621, 36.378]], "species": ["Ga", "Ga", "Ga", "Ga", "Sc", "Sc", "Ga", "Sc", "Ga", "Sc", "Sc", "Sc", "Ge", "Ge", "Ge", "Ge", "Si", "Si", "Si", "Si", "Ge", "Ge", "Ge", "Ge", "Si", "Si", "Si", "Si", "Ge", "Ge", "Ge", "Ge", "Si", "Si", "Si", "Si", "Ge", "Ge", "Ge", "Ge", "Si", "Si", "Si", "Si", "Ge", "Ge", "Ge", "Ge", "Si", "Si", "Si", "Si", "Ge", "Ge", "Ge", "Ge", "Si", "Si", "Si", "Si", "Ge", "Ge", "Ge", "Ge", "Si", "Si", "Si", "Si", "Ge", "Ge", "Ge", "Ge", "Si", "Si", "Sc", "Si", "Sc", "Si", "Ge", "Ge", "Ga", "Ga", "Sc", "Sc", "Ge", "Sc", "Ga", "Sc", "Sc", "Ga", "Sc", "Ga", "Ga", "Ga", "Ga", "Ga", "Ga", "Ga", "Ga", "Ga", "Ga", "Sc", "Sc", "Sc", "Sc", "Sc", "Sc", "Ga", "Ga", "Ga", "Ga", "Ga", "Ga"], "cartesian_positions_angstrom": [[1.718, 4.193, -14.166], [-2.534, 5.463, -13.962], [-6.087, 6.799, -13.984], [-0.71, 3.897, -13.521], [0.351, 1.452, -13.291], [0.361, 6.493, -13.268], [-4.569, 10.436, -13.097], [-3.524, 7.871, -12.907], [-4.75, 4.992, -12.644], [-6.255, 7.425, -11.17], [1.744, 3.941, -11.188], [-1.904, 4.222, -11.107], [-4.103, 9.418, -10.554], [-0.069, 1.92, -10.568], [0.077, 6.134, -10.536], [-3.902, 6.169, -10.456], [1.848, 1.883, -9.061], [-1.98, 9.741, -9.031], [-1.886, 6.01, -9.059], [1.954, 5.886, -9.042], [-1.924, 3.972, -7.675], [1.962, 3.888, -7.656], [-5.92, 7.791, -7.613], [-1.94, 7.859, -7.575], [3.896, 3.914, -6.235], [0.011, 3.922, -6.256], [-3.875, 3.928, -6.246], [-3.937, 7.843, -6.242], [0.0, 1.96, -4.852], [0.0, 5.881, -4.852], [-3.921, 5.881, -4.852], [-3.921, 9.802, -4.852], [-1.96, 9.802, -3.465], [1.96, 1.96, -3.465], [-1.96, 1.96, -3.465], [-1.96, 5.881, -3.465], [-5.881, 7.841, -2.079], [1.96, 3.921, -2.079], [-1.96, 3.921, -2.079], [-1.96, 7.841, -2.079], [-3.921, 3.921, -0.693], [-3.921, 7.841, -0.693], [3.921, 3.921, -0.693], [0.0, 3.921, -0.693], [-3.921, 5.881, 0.693], [-3.921, 9.802, 0.693], [0.0, 1.96, 0.693], [0.0, 5.881, 0.693], [-1.96, 1.96, 2.079], [-1.96, 5.881, 2.079], [-5.881, 5.881, 2.079], [1.96, 1.96, 2.079], [-1.96, 3.921, 3.465], [-1.96, 7.841, 3.465], [-5.881, 7.841, 3.465], [1.96, 3.921, 3.465], [3.921, 3.921, 4.852], [0.0, 3.921, 4.852], [0.0, 7.841, 4.852], [-3.921, 7.841, 4.852], [0.025, 1.958, 6.233], [-0.027, 5.878, 6.223], [-3.976, 5.896, 6.271], [-3.901, 9.792, 6.247], [1.952, 5.89, 7.571], [-1.979, 5.959, 7.618], [-5.854, 9.697, 7.633], [-5.918, 5.992, 7.725], [2.23, 3.863, 8.854], [-1.989, 3.99, 8.953], [-1.917, 7.906, 9.032], [-5.818, 7.908, 9.32], [0.191, 3.548, 10.094], [-0.043, 7.807, 10.519], [1.85, 5.83, 10.637], [-3.692, 8.01, 10.638], [-4.207, 10.733, 11.134], [0.782, 1.476, 11.149], [-3.728, 5.818, 11.951], [0.227, 4.436, 12.355], [-2.309, 9.399, 12.785], [-2.207, 3.93, 12.899], [-0.995, 6.701, 13.057], [-5.153, 8.003, 13.061], [1.834, 2.791, 13.269], [-0.985, 1.43, 13.362], [-2.758, 8.006, 14.883], [-3.879, 5.322, 14.902], [-3.874, 10.534, 15.037], [1.121, 6.678, 15.147], [0.005, 3.99, 15.178], [1.096, 1.374, 15.255], [-1.255, 6.386, 16.032], [-5.024, 7.647, 16.036], [2.636, 5.013, 16.176], [-2.152, 9.495, 17.086], [-2.196, 4.291, 17.18], [1.713, 2.942, 17.27], [-4.464, 9.198, 18.139], [-0.6, 7.898, 18.137], [-0.658, 2.645, 18.218], [-7.316, 7.937, 18.151], [-3.405, 6.614, 18.213], [0.432, 5.302, 18.224], [-2.315, 9.125, 20.093], [-2.438, 3.911, 20.15], [1.499, 2.546, 20.134], [-5.188, 7.833, 20.161], [-1.272, 6.575, 20.272], [2.532, 5.25, 20.282], [-3.669, 11.407, 20.939], [-3.602, 6.252, 21.196], [0.157, 4.806, 21.13]]}, "structure_relaxed_in_r2scan": {"lattice_angstrom": [[3.921, 3.921, 0.0], [-7.841, 7.841, 0.0], [1.794, -2.525, 36.357]], "species": ["Ga", "Ga", "Ga", "Ga", "Sc", "Sc", "Ga", "Sc", "Ga", "Sc", "Sc", "Sc", "Ge", "Ge", "Ge", "Ge", "Si", "Si", "Si", "Si", "Ge", "Ge", "Ge", "Ge", "Si", "Si", "Si", "Si", "Ge", "Ge", "Ge", "Ge", "Si", "Si", "Si", "Si", "Ge", "Ge", "Ge", "Ge", "Si", "Si", "Si", "Si", "Ge", "Ge", "Ge", "Ge", "Si", "Si", "Si", "Si", "Ge", "Ge", "Ge", "Ge", "Si", "Si", "Si", "Si", "Ge", "Ge", "Ge", "Ge", "Si", "Si", "Si", "Si", "Ge", "Ge", "Ge", "Ge", "Si", "Si", "Sc", "Si", "Sc", "Si", "Ge", "Ge", "Ga", "Ga", "Sc", "Sc", "Ge", "Sc", "Ga", "Sc", "Sc", "Ga", "Sc", "Ga", "Ga", "Ga", "Ga", "Ga", "Ga", "Ga", "Ga", "Ga", "Ga", "Sc", "Sc", "Sc", "Sc", "Sc", "Sc", "Ga", "Ga", "Ga", "Ga", "Ga", "Ga"], "cartesian_positions_angstrom": [[1.668, 4.202, -14.165], [-2.55, 5.372, -13.975], [-6.19, 6.72, -13.976], [-0.703, 3.869, -13.483], [0.285, 1.406, -13.212], [0.333, 6.483, -13.275], [-4.647, 10.425, -13.13], [-3.549, 7.82, -12.916], [-4.751, 5.018, -12.614], [-6.501, 7.215, -11.101], [1.596, 3.958, -11.234], [-1.968, 4.178, -11.106], [-4.442, 9.226, -10.792], [-0.164, 1.847, -10.501], [0.005, 6.114, -10.53], [-3.908, 6.228, -10.417], [1.762, 1.86, -9.052], [-1.955, 9.766, -8.996], [-1.927, 5.993, -9.032], [1.849, 5.868, -8.992], [-1.949, 3.963, -7.657], [1.956, 3.872, -7.645], [-5.889, 7.789, -7.59], [-1.955, 7.87, -7.583], [3.909, 3.913, -6.234], [-0.0, 3.913, -6.249], [-3.897, 3.926, -6.239], [-3.928, 7.849, -6.224], [0.0, 1.96, -4.852], [0.0, 5.881, -4.852], [-3.921, 5.881, -4.852], [-3.921, 9.802, -4.852], [-1.96, 9.802, -3.465], [1.96, 1.96, -3.465], [-1.96, 1.96, -3.465], [-1.96, 5.881, -3.465], [-5.881, 7.841, -2.079], [1.96, 3.921, -2.079], [-1.96, 3.921, -2.079], [-1.96, 7.841, -2.079], [-3.921, 3.921, -0.693], [-3.921, 7.841, -0.693], [3.921, 3.921, -0.693], [0.0, 3.921, -0.693], [-3.921, 5.881, 0.693], [-3.921, 9.802, 0.693], [0.0, 1.96, 0.693], [0.0, 5.881, 0.693], [-1.96, 1.96, 2.079], [-1.96, 5.881, 2.079], [-5.881, 5.881, 2.079], [1.96, 1.96, 2.079], [-1.96, 3.921, 3.465], [-1.96, 7.841, 3.465], [-5.881, 7.841, 3.465], [1.96, 3.921, 3.465], [3.921, 3.921, 4.852], [0.0, 3.921, 4.852], [0.0, 7.841, 4.852], [-3.921, 7.841, 4.852], [0.004, 1.966, 6.224], [-0.018, 5.878, 6.238], [-3.958, 5.885, 6.27], [-3.922, 9.789, 6.219], [1.954, 5.885, 7.592], [-1.97, 5.957, 7.644], [-5.879, 9.719, 7.592], [-5.941, 5.916, 7.666], [2.259, 3.845, 8.888], [-1.967, 3.982, 9.0], [-1.962, 7.897, 9.079], [-5.906, 7.859, 9.153], [0.233, 3.466, 10.138], [-0.05, 7.824, 10.517], [1.826, 5.819, 10.665], [-3.897, 7.934, 10.514], [-4.188, 10.697, 11.192], [0.887, 1.409, 11.096], [-3.754, 5.829, 11.98], [0.284, 4.391, 12.396], [-2.215, 9.541, 12.969], [-2.14, 3.969, 13.006], [-0.863, 6.731, 13.052], [-4.995, 8.121, 13.088], [1.952, 2.89, 13.365], [-0.883, 1.504, 13.37], [-2.618, 8.063, 14.965], [-3.777, 5.389, 14.942], [-3.774, 10.598, 15.092], [1.178, 6.681, 15.201], [0.064, 4.035, 15.221], [1.162, 1.421, 15.288], [-1.158, 6.419, 16.096], [-4.908, 7.721, 16.035], [2.722, 5.078, 16.25], [-2.046, 9.57, 17.122], [-2.139, 4.334, 17.188], [1.778, 2.985, 17.284], [-4.357, 9.265, 18.129], [-0.52, 7.954, 18.182], [-0.573, 2.711, 18.242], [-7.216, 8.001, 18.15], [-3.313, 6.658, 18.227], [0.508, 5.35, 18.233], [-2.226, 9.196, 20.109], [-2.35, 3.947, 20.21], [1.616, 2.605, 20.15], [-5.044, 7.888, 20.166], [-1.182, 6.61, 20.32], [2.604, 5.274, 20.298], [-3.502, 11.514, 20.949], [-3.504, 6.285, 21.257], [0.259, 4.837, 21.124]]}}], "notes_on_the_results": {"notes": ["the chemical potentials given are in the middle of the range that the two crystals allow; the search could add or remove atoms at those, as if from a reservoir, and the interface energy includes what that gained; had the two crystals been their only source, with pure elements left over, the same cells would give about 1.4 J/m², or less if those elements reacted in turn", "at electron barriers under 0.13 eV the Fermi level is inside r²SCAN's own conduction band, whose electrons may hold the barrier up", "in 2 of its 3 cells the two crystals have mixed, so the interface isn't abrupt: the barrier there is that of the mixed layer found, and not of the contact's own crystal and face, and the interface energy includes the heat of that reaction, as far as this thin cell and short search let it go"]}, "run_times": ["structure search with the learned potential PET-MAD, 3 runs (112 to 120 atoms): 467 to 710 s each on 16 vCPUs (AMD EPYC).", "r²SCAN relaxation in our DFT code, 3 runs (112 to 120 atoms): 57 to 159 s each on 16 vCPUs (AMD EPYC, Intel Xeon).", "r²SCAN single point in our DFT code (120 atoms): 464 s on 16 vCPUs (AMD EPYC).", "r²SCAN single point in our DFT code, 2 runs (112 to 113 atoms): 68 to 113 s each on 16 vCPUs (AMD EPYC, Intel Xeon)."]}